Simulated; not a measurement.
{"formula": "HfZrO4", "space_group": "P-1", "property": "point defect", "of": {"defect": "Gd on Zr's site"}, "method": {"name": "r²SCAN supercell at one k-point, searched from several starting structures in PBEsol, relaxed in VASP, given its energies by single points in our DFT code, corrected for its size, and set against HSE06's band edges, with VASP's changes of energy in a larger supercell of 144 atoms, with the 4f electrons of Gd held in the core, as many as Gd³⁺ has, but only in VASP", "program": "VASP 6.6.1 for the supercells' structures, with our DFT code for their energies, our DFT code for the band edges and the permittivity, and pydefect 0.10.1 for the correction", "known_error": "This sort of defect wasn't checked systematically, but donors' levels deeper than 0.1 eV were 0.4 eV from measured ones on average, and anion vacancies' 0.6 eV; any level at which the 4f shell of Gd gains or loses an electron is missing, and so is any charge that needs one, and localised holes were up to 0.8 eV too deep; formation energies were 0.5 eV off for Schottky and Frenkel pairs, nearly all in halides, and a like calculation of neutral oxygen vacancies was 0.8 eV off; those tests had no larger supercell. All those tests but the oxygen vacancies' had VASP's energies for the supercells, and not our DFT code's. The cells weren't relaxed again in our DFT code, which would usually change the energies only slightly. A capture's relaxation and emission peak are more sensitive to that."}, "notes": ["Charges from +1 to −1 were calculated, in a supercell of 72 atoms whose images lie 9.5 Å apart. There, at one mean-value k-point, away from Γ, VASP relaxed 25 defect structures with PBEsol, and then, with r²SCAN, the best at each charge that the defect held. A relaxation stops, often at its first step in the second functional, once it is predicted to gain under 4 meV more in the first or 8 meV in the second, and that gain is counted. One that runs out of steps may have up to 50 meV left. The size correction (after Kumagai and Oba) uses a static permittivity of 16 to 21 by axis.", "The remaining notes are on the crystal's structure and ground state.", "The gap in r²SCAN is typically 20 to 30% too narrow, by our tests."], "caution": "Some of these results are doubtful; see the notes after them.", "structure": {"cell": {"a": 5.134, "b": 5.204, "c": 5.313, "alpha": 89.89, "beta": 80.57, "gamma": 89.85}, "sites": [["Hf", "2i", 0.223, 0.4588, 0.2084], ["Zr", "2i", 0.2246, 0.0427, 0.7095], ["O", "2i", 0.0505, 0.7553, 0.9783], ["O", "2i", 0.052, 0.7404, 0.4781], ["O", "2i", 0.429, 0.1673, 0.3436], ["O", "2i", 0.4319, 0.3343, 0.8448]], "relaxed_in": "r²SCAN", "starting_structure": "an ordered model of a disordered alloy, made by putting other elements into a structure from the Materials Project or the Crystallography Open Database and relaxing it with the learned potential PET-OMat"}, "values": {"host_band_gap_eV": 5.38, "stable_charges": [1, 0, -1], "transition_levels": [{"charges": "+1/0", "above_valence_band_eV": null, "below_conduction_band_eV": null}, {"charges": "0/-1", "above_valence_band_eV": 0.77, "below_conduction_band_eV": 4.61, "kind": "hole localised at the defect"}], "formation_energy_with_fermi_level_at_valence_band_top_eV": {"+1": 1.38, "0": 2.08, "-1": 2.85}, "formation_energy_with_fermi_level_in_mid_gap_eV": 0.16, "growth_for_these_energies": {"favours_the_defect": "most", "chemical_potentials_from_elements_at_0_K_eV": {"Gd": -7.84, "Zr": -9.03}, "in_equilibrium_with": ["O₂ gas at 1000 K and 1 bar", "solid Gd₂Hf₂O₇ from the Materials Project"]}, "unpaired_electrons_outside_4f_shells": {"+1": 0, "0": 1, "-1": 0}, "capture_of_a_carrier": {"charge_before": 0, "captures": "electron", "zero_phonon_line_eV": 4.61, "relaxation_energy_eV": 1.05, "mean_phonon_energy_meV": 49, "huang_rhys_factor": 21.4, "classical_barrier_to_nonradiative_capture_eV": 3.0, "emission_peak_if_radiative_eV": 3.55, "emission_width_at_300_K_eV": 0.62}}, "ground_state": {"method": "r²SCAN", "program": "our DFT code", "energy_above_hull_meV_per_atom": 0, "magnetic_order": "none"}, "notes_on_the_results": {"notes": ["Aligned by the mean electrostatic potential, HSE06's valence-band top lies 0.69 eV below r²SCAN's, and its conduction-band bottom 0.40 eV above r²SCAN's, whose gap is 4.29 eV with the supercell's settings. These values leave out spin–orbit coupling, which hardly changes the ground state's gap. Unless it is said below, a deep level stays put while those edges move, so its depth changes by that edge's shift.", "The formation energies and levels are from single points in our DFT code with r²SCAN, at the same k-point, on the structures that VASP relaxed: the perfect cell's and the defect's at charges of +1 and −1. The elements' energies are our DFT code's too, as the chemical potentials are. The structures, the spins, the orbitals that decide which states count, the trapped hole's binding, the changes in the larger supercell and the relaxation that follows a capture are VASP's. So are r²SCAN's own gap and band edges above, and the energy by which the perfect crystal traps a carrier, which therefore compares only roughly with the energies here. In our DFT code, Gd's seven 4f electrons are in the valence, with their spins parallel to any others.", "With r²SCAN, VASP also relaxed the states that are stable or nearly so in a larger supercell, of 144 atoms whose images lie 12.4 Å apart, and corrected them likewise. That changed their energies by +0.07 eV at +1, −0.02 eV at 0 with the hole trapped and −0.02 eV at −1. The results include those changes, while the structures, the relaxation that follows a capture and any other state's energy are the first cell's. Counting from the valence-band top, the first cell alone gave (+1/−1) at 0.78 eV.", "The level (+1/0) isn't settled, since if the localised hole comes out too deep, it comes out too near the valence band. The crossing (+1/−1) doesn't depend on that, and lies 0.73 eV above the valence-band top. At the level (0/−1) the hole is localised on a single O (one with 1 Gd and 2 Hf neighbours). Its energy is taken from the orbital that it empties, in the distorted cell with that orbital filled, since r²SCAN would spread it out, and moves with the valence-band top from r²SCAN to HSE06.", "At a charge of −1, it has 7 O at 2.19 to 2.36 Å, where Zr had 7 O at 2.05 to 2.27 Å. At a charge of +1, it has 7 O at 2.19 to 2.36 Å, where Zr had 7 O at 2.05 to 2.27 Å, and one O atom has moved 1.0 Å off its site. At a charge of 0 the defect has the localised hole. 67% of its orbital is on one O, with 9% on another O nearby. The first O's 2 bonds to Hf, of 1.98 to 2.08 Å, lengthen by 0.11 Å, and its bond to Gd, of 2.19 Å, lengthens by 0.09 Å.", "At a charge of 0 the defect can capture an electron from the conduction-band bottom, which frees 4.61 eV. The atoms then move, by 2.7 amu^½ Å in mass-weighted distance, and give 1.05 eV to phonons, so the emission peaks at 3.55 eV. Of that relaxation, 0.33 eV is the correction for the cell's size, mostly for the ions' polarisation beyond it. The motion and its forces are only those within the cell. By the forces that set off that motion, the phonons' mean energy is 49 meV, and so the Huang–Rhys factor is 21. That makes the band 0.54 eV wide at half its height in the cold, and 0.62 eV at 300 K. The two states' parabolas cross 3.0 eV up, which is the classical barrier to capture without light. Any error in HSE06's gap passes into these energies. Stiff modes rule the phonons' mean energy, so the Huang–Rhys factor is a lower bound. This isn't the light of a transition within Gd's own d or f shells, which wasn't calculated. The electron is taken from its band's edge, though by this method it first traps itself in this crystal, by 0.17 eV, which would lower the zero-phonon line by as much. In our tests in GaN, this method's emission peaks were 0.15 to 0.9 eV too low.", "In VASP the 4f electrons of Gd are held in the core, so any band edge, level or trapping that they would bring is left out.", "By this method a hole also traps itself in the perfect crystal, by 0.35 eV, so no more than the rest of its depth binds it to the defect.", "These numbers aren't settled, and are only for information. Counted from the valence-band top, the runs put the level (+1/0) at 0.70 eV.", "O₂ is taken as no richer than at 1000 K and 1 bar, and all else is at 0 K. With the Fermi level less than 2.53 eV below the conduction-band bottom its energy is below zero, so it would form until it had pushed the Fermi level back.", "The charge 0 is stable by only 0.04 eV, which is within this method's error, so it may not be stable at all. This Gd has no valence electron left to give once the defect's charge is −1, so at +1 the further holes are on the host's atoms, some of which may have formed a new bond. Only the nearest neighbours are listed, so longer bonds may be left out. HSE06 often makes so wide a gap too narrow, by a few tenths of an eV or, in the widest, by over 2 eV, so levels may lie further from one edge or both than is given, and one just inside the true gap may be missed. The edges' error also passes into the formation energies of charged states, and of those with a shallow or localised carrier."]}, "run_times": {"this_property": ["Our DFT code, r²SCAN single point, 4 runs: from 6 s (12 atoms, 72 k-points) to 75 s (72 atoms, 1 k-point, spin-polarised, charged cell) on 4 vCPUs, summing to 3.5 min.", "Our DFT code, HSE06 single point with band energies (12 atoms, 48 k-points, bands at 5 k-points): 41 s on 16 vCPUs (AMD EPYC).", "Our DFT code, r²SCAN single point with band energies (12 atoms, 160 k-points, bands at 4 k-points): 9 s on 4 vCPUs (AMD EPYC).", "Our DFT code, r²SCAN DFPT Γ-point phonons, permittivity and Born charges with their ground state (12 atoms, 72 k-points, further k-points of its own for the field's response): 25 s on 16 vCPUs (AMD EPYC).", "pydefect, finite-size charge corrections, 36 runs: 2 to 4 s each on 4 vCPUs, summing to 80 s.", "Its runs, timed or not, include those on the perfect crystal, and any on an element, but not those behind its hull of competing phases."]}}